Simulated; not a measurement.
{"formula": "MoO2", "space_group": "P2_1/c", "property": "relaxed structure and ground state", "method": {"name": "AM05", "program": "VASP 6.6.1", "in_general": "The crystal is relaxed with density functional theory in VASP, a plane-wave PAW code, using AM05, a GGA functional, with spin. DFT starts from a learned potential's guess (PET-MAD or PET-OMat) where that lies near the starting structure, and from the starting structure too where the guess goes far. A few collinear magnetic orders are tried wherever a moment survives, and the relaxation keeps the starting symmetry unless such an order lowers it. All this is at 0 K, for perfectly ordered crystals, without zero-point energy, spin–orbit coupling, a Hubbard U or long-range dispersion forces. VASP gives the energies, forces and stresses, and our own optimiser moves the atoms and the cell, with the stress corrected for the finite cutoff."}, "values": {"volume_Å3_per_atom": 10.84, "density_g_per_cm3": 6.53, "band_gap_eV": 0.0, "magnetic_order": "none"}, "structure": {"cell": {"a": 5.532, "b": 4.856, "c": 5.616, "beta": 120.39}, "sites": [["Mo", "4e", 0.231, 0.0067, 0.2159], ["O", "4e", 0.111, 0.7188, 0.3787], ["O", "4e", 0.3912, 0.1986, 0.5925]], "relaxed_in": "AM05", "starting_structure": "a calculated one from the Materials Project", "before_relaxation": {"space_group": "P2_1/c", "cell": {"a": 5.541, "b": 4.869, "c": 5.641, "beta": 120.18}, "sites": [["Mo", "4e", 0.2299, 0.0078, 0.2132], ["O", "4e", 0.1118, 0.719, 0.3777], ["O", "4e", 0.3906, 0.1979, 0.5917]]}}, "notes_on_the_results": {"notes": ["Relaxed MoO₂: space group P2_1/c, 12 atoms in the primitive cell, 10.84 Å³ per atom, 6.53 g/cm³", "Neighbours: Mo has 6 O at 1.96 to 2.06 Å and 1 Mo at 2.48 Å [MoO₆ octahedron, angles 83 to 103°]. O1 has 3 Mo (1 at 1.96, 1 at 1.98 and 1 at 1.99 Å). O2 has 3 Mo (1 at 1.98 and 2 at 2.06 Å).", "Elemental O couldn't be calculated in AM05, so there is no formation energy.", "Magnetism: no moments. No lower state came from starting with parallel or opposed spins.", "Band gap (AM05): none, so it is a metal. Its electrons could fill whole bands, but these overlap the next by at least 1.07 eV. The density of states at the Fermi level, averaged over about 0.1 eV, is 0.18 per eV per atom."]}, "run_times": {"this_calculation": ["VASP, AM05 single point, 8 runs (12 atoms): from 46 s (96 k-points, light settings) to 2.6 min (336 k-points) on 16 vCPUs, summing to 9.2 min.", "VASP, AM05 single point, 2 runs (24 atoms, 48 k-points, spin-polarised, light settings): 76 s to 2.9 min each on 32 vCPUs.", "The learned potential PET-OMat, finite-difference Hessian to precondition DFT's relaxation, 2 runs (12 atoms): 8 to 9 s each on 4 vCPUs (AMD EPYC).", "VASP, AM05 relaxation, 2 runs (12 atoms): 3.5 min (144 k-points, 5 steps) and 3.5 min (336 k-points, 3 steps) on 16 vCPUs (AMD EPYC).", "VASP, AM05 single point with band energies (12 atoms, 320 k-points, bands at 281 k-points): 3.2 min on 16 vCPUs (AMD EPYC).", "Together these used 7.4 vCPU-hours."]}}